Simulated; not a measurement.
{"formula": "Ga2SiSe", "space_group": "I-42d", "property": "point defect", "of": {"defect": "Si vacancy"}, "method": {"name": "HSE06 supercell at one k-point, with the atoms held where r²SCAN left them after a search in PBEsol, and corrected for its size", "program": "VASP 6.6.1, with our DFT code for the band gap and the permittivities, and pydefect 0.10.1 for the correction", "known_error": "Seven anion vacancies' levels were 0.5 eV from measured ones on average."}, "notes": ["Charges from +4 to −2 were calculated, in a supercell of 48 atoms whose images lie 10.7 Å apart. There, at one mean-value k-point, away from Γ, VASP relaxed 19 defect structures with PBEsol, and then, with r²SCAN, the best at each charge that the defect held. A relaxation stops, often at its first step in the second functional, once it is predicted to gain under 4 meV more in the first or 8 meV in the second, and that gain is counted. One that runs out of steps may have up to 50 meV left. The size correction (after Kumagai and Oba) uses a static permittivity of 14.1 to 14.6 by axis.", "Only the nearest neighbours are listed, so longer bonds may be left out.", "The remaining notes are on the crystal's structure and ground state.", "The gap in r²SCAN is typically 20 to 30% too narrow, by our tests."], "caution": "Some of these results are doubtful; see the notes after them.", "structure": {"cell": {"a": 5.679, "c": 11.481}, "sites": [["Ga", "8d", 0.2233, 0.25, 0.125], ["Si", "4a", 0, 0, 0], ["Se", "4b", 0, 0, 0.5]], "relaxed_in": "r²SCAN", "starting_structure": "a calculated one from the Alexandria database"}, "values": {"host_band_gap_eV": 1.75, "stable_charges": [2, 0, -1, -2], "further_charges_may_be_stable": true, "transition_levels": [{"charges": "+2/0", "above_valence_band_eV": 0.53, "below_conduction_band_eV": 1.22}, {"charges": "0/-1", "above_valence_band_eV": 0.62, "below_conduction_band_eV": 1.14}, {"charges": "-1/-2", "above_valence_band_eV": 0.79, "below_conduction_band_eV": 0.96}]}, "ground_state": {"method": "r²SCAN", "program": "our DFT code", "energy_above_hull_meV_per_atom": 37, "magnetic_order": "none"}, "notes_on_the_results": {"notes": ["VASP then ran HSE06 on five of the defect's structures and on the perfect cell, with the atoms held. Those are the states that were stable in r²SCAN or might become so, and the hybrid hasn't tested any other charge. The valence-band top is the perfect cell's highest level, moved by r²SCAN's step from its k-point to the true top, and the gap of 1.8 eV is HSE06's by our DFT code.", "As the Fermi level rises through the gap, the defect's charge goes from +2 to 0, then −1, then −2. (+2/0) lies 0.53 eV above the valence-band top and 1.22 eV below the conduction-band bottom. It takes more than one electron at once, but there the charge +1 lies 0.02 eV higher, so near that a negative U isn't shown. (0/−1) lies 0.62 eV above the valence-band top and 1.14 eV below the conduction-band bottom. (−1/−2) lies 0.79 eV above the valence-band top and 0.96 eV below the conduction-band bottom.", "Counting from the valence-band top, the study from r²SCAN's energies, in the same gap, has (+2/+1) at 0.40 eV; (+1/0) at 0.43 eV; (0/−1) at 0.44 eV; (−1/−2) at 0.73 eV.", "At a charge of +2, its 4 nearest Ga (at first 2.38 Å away) move by up to 0.6 Å outwards and 0.4 Å inwards. At a charge of 0, its 4 nearest Ga (at first 2.38 Å away) move by 0.1 to 0.4 Å inwards. At a charge of −1, with one unpaired electron and 54% of the atoms' spin on three Ga and one Si, one Ga atom nearby moves 1.7 Å towards the site, and then has 3 Ga at 2.47 to 2.75 Å and 1 Si at 2.61 Å. At a charge of −2, one Ga atom nearby moves 1.8 Å towards the site, and then has 3 Ga at 2.45 to 2.59 Å and 1 Si at 2.62 Å.", "The study in r²SCAN has these doubts, which the hybrid hasn't tested. With the Fermi level at the valence-band top, Se on Si's site and a distant vacancy of Se together cost 1.1 eV less, so there this vacancy may turn into such a pair.", "The charge −1 is stable by only 0.09 eV, which is within this method's error, so it may not be stable at all."]}, "run_times": {"this_property": ["Our DFT code, r²SCAN single point (8 atoms, 75 k-points): 6 s on 4 vCPUs (AMD EPYC).", "Our DFT code, HSE06 single point with band energies (8 atoms, 75 k-points, bands at 2 k-points): 37 s on 16 vCPUs (AMD EPYC).", "Our DFT code, r²SCAN single point with band energies (8 atoms, 5×5×5 k-mesh, bands at 4 k-points): 9 s on 4 vCPUs (AMD EPYC).", "Our DFT code, r²SCAN DFPT Γ-point phonons, permittivity and Born charges with their ground state (8 atoms, 147 k-points, further k-points of its own for the field's response): 42 s on 16 vCPUs (AMD EPYC).", "pydefect, finite-size charge corrections, 23 runs: 2 to 3 s each on 4 vCPUs, summing to 50 s.", "Its runs, timed or not, include those on the perfect crystal, and the semilocal search for the defect's structures."]}}